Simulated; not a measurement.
{"material": "amorphous Al₀.₉Si₀.₁N₁.₀₃ on 4H-SiC", "family": "amorphous insulators on GaN and silicon carbide", "design": {"channel": "4H-SiC", "host": "Al", "guest": "Si", "share": 0.1, "nitrogen": 1}, "what": "band alignment of amorphous Al₀.₉Si₀.₁N₁.₀₃ on 4H-SiC(0001)", "method": "The line-up is the mean of 4 stacks in r²SCAN, and the insulator's edges are the median of 6 vibrating cells in dielectric-dependent PBE0. All were quenched with the learned potential PET-MAD. The channel's edges are HSE06's, with spin–orbit coupling. The code is our DFT code, but for the channel's lattice and spin–orbit shift and the permittivity, which are VASP's. The interfaces are abrupt, with no interlayer. A stack has a gap if r²SCAN gives it over 0.3 eV at its one k-point. The others are averaged in, and the barriers are unsound if they are the majority. VASP is version 6.6.1, in our patched build r9 for the channel, and our patched build r10 for the permittivity. Stacks and cells of the glass are tested by their structures, with limits of our own, and those that fail are left out of the means. A stack fails if no chain of bonds leads through its insulator, if it holds a molecule of N₂, or if it partly crystallised. A cell of the glass fails for either of the last two reasons, and also counts as partly crystallised if neighbouring cations' bond-order vectors q₆ overlap by over 0.5 on average. One with a bond between two anions is also run in r²SCAN on 2×2×2 k-points, and fails unless it has a gap of at least 0.5 eV there. Any that fail several tests are counted under only one. The method's own check against measurements was made without these tests. PET-MAD gives forces in two ways, as the gradient of its energy and by a quicker direct prediction, which needn't agree with it. The glass alone was quenched with the gradient. The stacks, and the glasses in the method's own check against measurements, were quenched with the direct forces. On average, the middles of the stacks' films are 98% as dense as the glass. The optical permittivity is from r²SCAN in VASP.", "check_against_measurements": {"summary": "Barriers for holes were compared with 18 photoemission values from three groups, mostly of simple oxides on GaN. A change of insulator within one group's values was 0.63 eV off, against 1.03 eV for predicting no change, but among the metal oxides alone it was hardly better than predicting no change. Barriers for electrons failed the same check (1.6 eV off, no better than no change), and oxynitrides, the interface's own dipole and the other properties are unchecked.", "properties": {"barrier for holes": {"bar": "missed, with an error in a change of 0.63 eV, where 0.5 was allowed and predicting no change gives 1.03", "least_change_taken_as_resolved": "0.65 eV"}}, "failed": {"barrier for electrons": "an error in a change of 1.63 eV, against a bar of 0.50 and 1.60 for predicting no change"}}, "known_limit": "Against 12 measured cases on GaN and SiC, ten of this method's conduction edges were within about 0.8 eV, as often high as low. MgO's was about 3 eV too low, and that of an oxide of Al and Ti 1.5 eV too high. So a change in the barrier for electrons between insulators was no better than predicting none.", "caveats": ["By our own rule, a cell is partly crystallised if its cations' strongest Bragg peak is over half a perfect crystal's. Glassy ones have 0.15 to 0.4 of it, and some lie between.", "The hybrid's gaps of these glasses can miss those of real films by about 2 eV either way. Silica's is 9.9 eV against a measured 8.9 (Afanas'ev and Stesmans, 2000), and MgO's barriers on GaN are 2.3 eV for holes and 0.1 for electrons, against a measured 1.2 and 2.8 (Supardan and colleagues, 2019)."], "percent_of_stacks_with_a_gap": null, "channel_gap_ev": 3.137, "values": {"electron_barrier_ev": null, "hole_barrier_ev": null, "insulator_gap_ev": 4.124, "density_g_cm3": 3.076, "optical_permittivity": 4.421}, "standard_errors_of_sampling": {"electron_barrier_ev": null, "hole_barrier_ev": null, "insulator_gap_ev": 0.16, "density_g_cm3": 0.016, "optical_permittivity": 0.028}, "tests_of_the_structures": {"stacks": {"calculated": 10, "passed": 4, "partly_crystallised": 6}, "cells_of_the_glass": {"calculated": 6, "passed": 6}}, "definitions": "The barrier for holes is the channel's valence edge less the insulator's, and that for electrons is the insulator's conduction edge less the channel's. By our own rule, the glass's valence edge passes over one filled level for every 20 anions, which in oxides usually puts it 0.2 to 0.7 eV under the highest, and with nitrogen can put it further. Its conduction edge passes over up to as many empty levels that are spread over fewer than ten atoms.", "notes_on_the_results": {"why_null": "Values of percent_of_stacks_with_a_gap, electron_barrier_ev and hole_barrier_ev that aren't known to be sound are left out."}, "run_times": ["r²SCAN and HSE06 on the channel's crystal in our DFT code (8 atoms): 8 s on 16 vCPUs (Intel Xeon).", "melt and quench of the insulator on the channel with PET-MAD, 10 runs (308 atoms): 594 to 1,898 s each on 16 vCPUs (AMD EPYC, Intel Xeon).", "r²SCAN relaxation of the stack in our DFT code, 10 runs (404 atoms): 124 to 900 s each on 16 vCPUs (AMD EPYC, Intel Xeon).", "melt, quench and vibrations of the glass with PET-MAD, on its energy's gradient, 6 runs (132 atoms): 6,051 to 6,151 s each on 4 vCPUs (AMD EPYC).", "r²SCAN relaxation of the glass in our DFT code, 6 runs (132 atoms): 72 to 266 s each on 16 vCPUs (AMD EPYC, Intel Xeon).", "levels of the glass in our DFT code, once with HSE06 and twice with dielectric-dependent PBE0, 6 runs (132 atoms): 98 to 280 s each on 16 vCPUs (AMD EPYC, Intel Xeon)."]}